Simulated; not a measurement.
{"material": "amorphous SiO₂/largely crystalline HfO₂ with an oxide layer of 75% Zr and 25% Y", "family": "dipole layers between amorphous silica and largely crystalline hafnia", "design": {"dopant": "Y", "codopant": "Zr", "share": 75}, "added_cations_1e14_per_cm2": {"Y": 1.81, "Zr": 5.44}, "method": "Learned potentials made this structure. NEP89 quenched the two films, and PET-MAD relaxed them, and then, with every mass set to 25 u, melted the middle of the stack at 5000 K, held it at 3200 K for 4.5 ps, cooled it to 1400 K in 9 ps and then to 100 K, and relaxed it. r²SCAN at 500 eV (PAW, Γ point, dipole correction) then relaxed it for up to 12 steps, towards 0.12 eV/Å. Atoms tagged 0 stayed where the potentials put them, and those tagged 2 moved as one body. The undoped stacks' and crystalline oxides' values were calculated beforehand in the DFT code, with the same PAW files. A threshold shift is the vacuum step of a blank, which is the same stack with a layer of HfO₂, less this stack's.", "check_against_measurements": "This method missed its check: for six elements, differences between mean shifts were 0.32 V off, where 0.25 was allowed and predicting no change gives 0.44. That supports a large change's direction, and not its size. The other quantities are unchecked. Measured with Y alone, in other stacks: −0.14 V for 0.1 nm of its oxide, and −0.22 V for 0.7 nm (Zheng et al., IEEE Transactions on Electron Devices, 2022). No measured shift was compared for Zr.", "limits": "There is no silicon channel, gate metal or fixed charge, and the layer was put at the interface by hand. The potentials have no explicit long-range electrostatics. PET-MAD's energies favour large dipoles more than r²SCAN's do, so it probably exaggerates differences between layers. The slab's free faces can set its gap. The melt's height is fixed by an assumed volume for each oxide, which the added thickness mostly repeats.", "note": "This is one small glass. Its step scatters from glass to glass by 0.6 to 1.2 V, depending on the layer, so only the mean of many is a prediction. A state's shares are as the DFT code divides it among the atoms, and another division would give other shares.", "zero_of_the_shifts": "The blank only adds HfO₂ to HfO₂, which should shift nothing, yet its vacuum step lies 0.26 ± 0.05 V from that of the stack with no layer, for an unknown cause. So the zero of these shifts is unsure by about that much, and those from the blank were mostly more negative than the measured ones. This layer's mean shift is negative from the blank and positive from the stack with no layer, so the calculation doesn't show which way it moves a threshold.", "threshold_shift_of_all_cells_V": {"mean": -0.12, "standard_error": 0.061, "cells": 127, "mean_from_the_stack_with_no_layer": 0.141}, "r2SCAN": {"vacuum_step_hafnia_less_silica_eV": -1.432, "slab_gap_eV": 3.829, "highest_filled_state_shares": {"Si": 0.0, "O": 0.94, "Hf": 0.05, "Y": 0.0, "Zr": 0.0}, "lowest_empty_state_shares": {"Si": 0.01, "O": 0.34, "Hf": 0.21, "Y": 0.0, "Zr": 0.44}, "threshold_shift_V": -0.5, "largest_force_left_eV_per_angstrom": 1.174, "dopants": {"Y": {"effective_coordination_number": 5.15, "oxygen_bond_angstrom": 2.282, "share_of_its_oxygens_on_Si": 0.09, "share_of_its_oxygens_on_Hf": 0.82}, "Zr": {"effective_coordination_number": 5.41, "oxygen_bond_angstrom": 2.087, "share_of_its_oxygens_on_Si": 0.31, "share_of_its_oxygens_on_Hf": 0.79}}, "Si_O_Si_bridges": 42, "oxygens_on_one_Si": 13, "O_O_bonds": 0}, "structure_from_the_learned_potentials": {"cell_angstrom": [10.5, 10.5, 29.0], "elements": "Si O O O O Si Si O O O Si O Si O O Si Si O Si Si O O O O O O O Si O O Si O O O O O O O Si O Si Si O O Si O Si O O O O Si O O O O Si O O O Si O O Si O O Si O O Si Si Si O Hf Hf O O O O O O O O Hf O Hf O O O O O Hf O Hf O Hf O O O O O Hf Hf O O Hf Hf O O O O O Hf Hf O O O O Hf Hf O O O O Hf Hf O O O O Hf Hf O O Hf Hf O Hf Hf O O O Hf O O O Y O O O O O O Zr Zr O Zr O O Zr O Zr O O Zr O Y", "tags": "00000101101101110010101010110010110000110110010101101101111000011010010022122212111111222121212112212111221211122211112212211211122222211221221111111111111111111111111", "positions_angstrom": [[2.89, 8.423, 5.792], [7.888, 6.806, 6.141], [8.286, 2.009, 7.119], [9.665, 8.575, 5.644], [4.387, 8.602, 5.217], [9.485, 1.733, 12.299], [6.776, 9.222, 8.674], [4.158, 3.368, 9.828], [3.542, 3.665, 17.932], [8.072, 8.752, 7.81], [0.232, 9.719, 12.251], [0.058, 5.59, 10.46], [1.938, 3.24, 6.859], [6.26, 2.099, 10.514], [7.996, 5.847, 13.207], [9.003, 5.616, 9.985], [1.843, 8.073, 8.334], [3.144, 2.26, 6.38], [7.133, 4.894, 12.156], [1.388, 6.0, 6.334], [8.184, 0.891, 11.927], [4.971, 0.527, 5.627], [1.669, 9.017, 12.403], [1.742, 9.541, 5.435], [8.198, 4.499, 10.903], [8.966, 5.626, 8.329], [8.359, 7.037, 10.437], [0.192, 0.067, 16.968], [0.643, 9.047, 7.792], [0.4, 2.81, 6.555], [0.483, 1.165, 10.058], [2.182, 4.626, 6.096], [4.063, 8.381, 11.822], [1.931, 1.803, 16.244], [7.006, 9.18, 5.382], [5.868, 2.868, 6.072], [1.496, 6.551, 7.866], [10.315, 5.756, 6.037], [2.564, 8.05, 11.427], [6.138, 8.002, 9.568], [8.16, 8.385, 6.216], [6.785, 0.709, 11.127], [7.108, 10.352, 9.767], [10.125, 0.452, 6.165], [8.85, 5.644, 6.705], [2.069, 1.571, 10.125], [0.329, 9.528, 6.254], [2.164, 8.3, 9.874], [4.987, 1.571, 8.131], [10.228, 2.278, 10.979], [2.256, 6.494, 11.702], [9.874, 1.693, 7.136], [0.148, 10.208, 10.687], [5.73, 0.196, 12.22], [2.157, 7.042, 5.357], [6.114, 5.901, 11.315], [6.798, 7.294, 10.846], [1.98, 3.955, 11.174], [6.857, 8.216, 12.197], [5.635, 9.435, 7.547], [4.702, 1.822, 6.538], [6.578, 3.609, 8.433], [3.113, 8.473, 7.409], [1.164, 5.317, 11.605], [0.416, 3.595, 15.283], [1.97, 3.516, 8.444], [2.568, 3.127, 9.894], [10.328, 1.296, 8.621], [8.047, 4.34, 6.241], [5.501, 2.675, 9.235], [7.188, 3.207, 6.963], [5.518, 9.542, 5.934], [3.545, 2.15, 21.955], [0.044, 0.68, 23.348], [1.846, 2.617, 18.17], [7.041, 2.15, 21.96], [5.29, 4.637, 23.725], [5.296, 7.078, 23.776], [7.098, 1.99, 14.907], [5.297, 9.887, 23.721], [3.242, 1.126, 18.584], [8.454, 5.86, 18.419], [8.813, 8.515, 20.059], [8.864, 2.7, 15.263], [1.806, 9.093, 19.868], [2.196, 7.45, 17.464], [0.042, 4.678, 21.768], [0.039, 7.401, 21.963], [0.05, 9.929, 21.764], [9.75, 9.398, 17.662], [1.797, 9.884, 23.719], [8.767, 7.535, 17.353], [3.542, 4.678, 21.77], [3.807, 4.85, 19.596], [0.043, 2.152, 21.962], [6.932, 4.976, 17.295], [8.616, 0.569, 19.621], [3.543, 7.399, 21.966], [8.791, 4.637, 23.724], [8.961, 3.488, 20.145], [7.047, 7.397, 21.957], [5.538, 8.18, 16.331], [8.201, 7.738, 13.782], [2.473, 6.282, 19.037], [1.797, 1.826, 23.772], [3.546, 0.68, 23.346], [7.02, 9.652, 19.616], [8.789, 7.082, 23.783], [1.855, 6.222, 15.766], [0.47, 0.905, 18.452], [7.01, 8.813, 17.788], [3.549, 9.924, 21.765], [7.043, 5.931, 23.352], [8.791, 3.267, 22.25], [5.01, 3.22, 20.16], [5.489, 4.371, 15.81], [4.949, 7.066, 14.338], [8.616, 4.538, 15.91], [7.042, 0.682, 23.351], [8.792, 8.517, 22.248], [6.857, 8.855, 14.738], [1.79, 4.634, 23.724], [8.797, 9.89, 23.716], [5.282, 8.675, 20.141], [8.98, 2.309, 18.679], [1.792, 8.515, 22.248], [5.53, 5.269, 18.651], [0.009, 3.511, 18.027], [1.879, 3.618, 20.0], [5.291, 1.83, 23.778], [5.292, 3.269, 22.25], [5.296, 8.515, 22.249], [1.787, 7.076, 23.778], [7.044, 9.927, 21.767], [0.038, 5.93, 23.354], [5.206, 2.329, 18.388], [5.628, 0.561, 19.256], [1.794, 3.268, 22.248], [3.54, 5.929, 23.355], [7.211, 2.871, 17.879], [8.791, 1.83, 23.777], [7.044, 4.675, 21.769], [3.745, 9.908, 19.566], [6.278, 3.778, 12.939], [9.594, 8.76, 12.82], [3.425, 3.983, 14.133], [1.862, 2.529, 14.07], [0.568, 5.211, 13.11], [4.948, 1.65, 16.494], [9.674, 1.106, 16.264], [7.011, 6.751, 16.376], [0.23, 6.978, 17.922], [9.312, 2.896, 13.348], [10.346, 9.77, 19.685], [3.42, 0.4, 16.18], [9.429, 7.267, 15.414], [3.953, 5.631, 15.155], [3.685, 1.329, 14.266], [4.1, 6.8, 16.841], [5.322, 2.731, 14.494], [3.818, 9.116, 17.699], [5.227, 9.06, 13.271], [0.132, 0.706, 13.033], [4.371, 9.422, 15.138], [0.049, 5.467, 15.024], [1.484, 9.706, 16.492], [10.43, 5.198, 19.48]]}, "structure_after_r2SCAN": {"cell_angstrom": [10.5, 10.5, 29.0], "elements": "Si O O O O Si Si O O O Si O Si O O Si Si O Si Si O O O O O O O Si O O Si O O O O O O O Si O Si Si O O Si O Si O O O O Si O O O O Si O O O Si O O Si O O Si O O Si Si Si O Hf Hf O O O O O O O O Hf O Hf O O O O O Hf O Hf O Hf O O O O O Hf Hf O O Hf Hf O O O O O Hf Hf O O O O Hf Hf O O O O Hf Hf O O O O Hf Hf O O Hf Hf O Hf Hf O O O Hf O O O Y O O O O O O Zr Zr O Zr O O Zr O Zr O O Zr O Y", "tags": "00000101101101110010101010110010110000110110010101101101111000011010010022122212111111222121212112212111221211122211112212211211122222211221221111111111111111111111111", "positions_angstrom": [[2.89, 8.423, 5.792], [7.888, 6.806, 6.141], [8.286, 2.009, 7.119], [9.665, 8.575, 5.644], [4.387, 8.602, 5.217], [9.662, 1.573, 12.319], [6.776, 9.222, 8.674], [4.158, 3.317, 9.85], [3.848, 4.151, 17.477], [8.072, 8.752, 7.81], [0.188, 9.473, 12.184], [0.157, 5.563, 10.39], [1.938, 3.24, 6.859], [6.331, 2.117, 10.468], [8.011, 5.793, 13.131], [9.09, 5.628, 9.958], [1.843, 8.073, 8.334], [3.144, 2.26, 6.38], [7.208, 4.893, 12.013], [1.388, 6.0, 6.334], [8.235, 0.963, 11.943], [4.971, 0.527, 5.627], [1.545, 8.61, 12.388], [1.742, 9.541, 5.435], [8.315, 4.475, 10.837], [8.966, 5.626, 8.329], [8.445, 7.042, 10.421], [0.701, 0.622, 16.736], [0.643, 9.047, 7.792], [0.4, 2.81, 6.555], [0.546, 0.999, 10.006], [2.182, 4.626, 6.096], [4.058, 8.446, 11.781], [1.909, 1.804, 15.991], [7.006, 9.18, 5.382], [5.868, 2.868, 6.072], [1.496, 6.551, 7.866], [10.315, 5.756, 6.037], [2.626, 7.947, 11.327], [6.168, 8.012, 9.574], [8.16, 8.385, 6.216], [6.876, 0.75, 11.092], [7.168, 10.351, 9.758], [10.125, 0.452, 6.165], [8.85, 5.644, 6.705], [2.139, 1.424, 9.994], [0.329, 9.528, 6.254], [2.194, 8.422, 9.835], [4.987, 1.571, 8.131], [10.384, 2.098, 10.987], [2.592, 6.3, 11.243], [9.874, 1.693, 7.136], [0.207, 10.041, 10.628], [5.786, 0.242, 12.15], [2.157, 7.042, 5.357], [6.187, 5.869, 11.171], [6.879, 7.282, 10.809], [1.977, 3.761, 11.214], [6.882, 8.144, 12.194], [5.635, 9.435, 7.547], [4.702, 1.822, 6.538], [6.578, 3.609, 8.433], [3.113, 8.473, 7.409], [1.325, 5.291, 11.465], [0.796, 3.897, 15.164], [1.97, 3.516, 8.444], [2.578, 3.006, 9.856], [10.328, 1.296, 8.621], [8.047, 4.34, 6.241], [5.513, 2.671, 9.227], [7.188, 3.207, 6.963], [5.518, 9.542, 5.934], [3.982, 2.486, 21.607], [0.481, 1.016, 23.0], [2.221, 3.033, 17.912], [7.477, 2.486, 21.612], [5.726, 4.974, 23.377], [5.732, 7.415, 23.428], [7.405, 2.272, 14.678], [5.733, 10.223, 23.374], [3.628, 1.539, 18.186], [8.942, 6.268, 18.096], [9.165, 8.859, 19.708], [9.115, 3.025, 15.132], [2.339, 9.368, 19.513], [2.533, 7.921, 17.517], [0.478, 5.014, 21.42], [0.476, 7.737, 21.615], [0.487, 10.265, 21.416], [10.028, 9.974, 17.261], [2.234, 10.22, 23.371], [9.131, 8.057, 17.168], [3.979, 5.015, 21.422], [4.192, 5.203, 19.28], [0.479, 2.489, 21.614], [7.466, 5.338, 17.069], [9.063, 0.93, 19.398], [3.98, 7.735, 21.618], [9.227, 4.974, 23.376], [9.362, 3.882, 19.836], [7.484, 7.733, 21.609], [5.765, 8.487, 16.229], [8.172, 7.638, 13.864], [2.629, 6.472, 18.947], [2.234, 2.162, 23.424], [3.982, 1.016, 22.999], [7.455, 10.137, 19.304], [9.226, 7.418, 23.435], [2.088, 6.507, 15.951], [0.905, 1.303, 18.329], [7.336, 9.146, 17.528], [3.986, 10.26, 21.417], [7.48, 6.267, 23.004], [9.228, 3.604, 21.902], [5.31, 3.498, 19.775], [5.906, 4.5, 15.76], [5.076, 7.148, 14.442], [9.023, 4.931, 15.642], [7.478, 1.018, 23.003], [9.229, 8.854, 21.9], [6.936, 9.057, 14.575], [2.227, 4.97, 23.376], [9.234, 10.226, 23.368], [5.718, 9.127, 19.826], [9.467, 2.619, 18.422], [2.229, 8.851, 21.9], [5.998, 5.458, 18.379], [0.444, 3.975, 17.797], [2.373, 3.852, 19.721], [5.727, 2.167, 23.43], [5.729, 3.606, 21.902], [5.732, 8.852, 21.901], [2.223, 7.412, 23.43], [7.48, 10.263, 21.419], [0.475, 6.266, 23.006], [5.672, 2.812, 17.931], [6.07, 1.036, 18.864], [2.23, 3.604, 21.9], [3.977, 6.265, 23.007], [7.728, 3.208, 17.511], [9.228, 2.166, 23.429], [7.481, 5.011, 21.421], [4.23, 10.413, 19.287], [6.34, 3.748, 12.709], [9.479, 8.576, 12.696], [3.674, 4.246, 14.196], [2.043, 2.926, 13.752], [0.89, 5.412, 13.025], [5.268, 1.81, 16.215], [9.943, 1.658, 16.31], [7.359, 7.085, 16.067], [0.544, 7.802, 18.147], [9.848, 2.818, 13.302], [10.814, 9.935, 19.252], [3.645, 0.626, 15.956], [9.773, 7.559, 15.31], [4.216, 5.724, 15.454], [3.809, 1.614, 14.1], [4.414, 7.099, 17.0], [5.55, 2.894, 14.353], [4.315, 9.517, 17.495], [5.309, 9.099, 13.156], [0.151, 0.419, 13.007], [4.462, 9.573, 14.978], [0.419, 5.773, 14.946], [1.886, 9.895, 16.577], [10.864, 5.648, 19.254]]}, "run_times": ["melt and quench of 2 cells with the learned potential PET-MAD, 64 runs (167 atoms): 2,131 to 6,857 s each on 4 vCPUs (AMD EPYC, Intel Xeon).", "r²SCAN relaxation, 127 runs (167 atoms): 118 to 1,053 s each on 16 vCPUs (AMD EPYC, Intel Xeon).", "HSE06 single point, 4 runs (167 atoms): 379 to 1,100 s each on 16 vCPUs (AMD EPYC)."]}